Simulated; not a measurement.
{"formula": "NaLi2RuF6", "space_group": "R3", "property": "band gap", "method": {"name": "HSE06, without phonons or spin–orbit coupling", "program": "dft", "known_error": "In our one test on a magnet of a 4d or 5d metal HSE06's gap was about 2 eV wider than the measured one, and in 44 magnetic insulators of 3d metals it missed by 0.7 eV on average."}, "notes": ["The least direct gap is taken within one spin.", "Excitations within a partly filled d shell can absorb light far below this gap.", "An atomic sphere holds only a third to three quarters of a 4d or 5d ion's spin.", "Coordinates of k are in the reciprocal axes of the conventional cell.", "The remaining notes are on the crystal's structure and ground state.", "r²SCAN can choose the wrong magnetic order, or give one to a crystal that really has none."], "caution": "The crystal's structure or ground state is in some doubt; see the notes after the results.", "values": {"band_gap_eV": 2.81, "gap_type": "indirect, but nearly direct", "valence_top_at": "zone-boundary point k = (0, 0, 1.5)", "conduction_bottom_at": "zone-boundary point k = (0.5, 0, 0.5)", "least_direct_gap_eV": 2.83, "least_direct_gap_at": "zone-boundary point k = (0.5, 0, 0.5)", "sizes_of_the_largest_moments_within_atomic_spheres_μB": {"Ru": 0.66}}, "structure": {"cell": {"a": 5.216, "c": 14.4}, "sites": [["Na", "3a", 0, 0, 0], ["Li", "3a", 0, 0, 0.204], ["Li", "3a", 0, 0, 0.7227], ["Ru", "3a", 0, 0, 0.5103], ["F", "9b", 0.0016, 0.3326, 0.1049], ["F", "9b", 0.0461, 0.6941, 0.2614]], "relaxed_in": "r²SCAN", "starting_structure": "a calculated one from the Alexandria database"}, "ground_state": {"method": "r²SCAN", "program": "dft", "energy_above_hull_meV_per_atom": 58, "band_gap_eV": 0.9, "magnetic_order": "ferromagnetic", "kind_of_order_is_decided_in_this_method": false}, "notes_on_the_results": {"notes": ["Both edges belong to the minority spin.", "The remaining notes are on the crystal's structure and ground state.", "The magnetic order is undecided, since the lowest states are too close to rank with confidence.", "The ground state leaves out spin–orbit coupling, which is strong on Ru, and can change or remove the moments, and with them the order and any gap."]}, "run_times": {"this_property": ["HSE06 single point with band energies (10 atoms, 4×4×4 k-mesh, bands at 1 k-point, spin-polarised): 15 s on 16 vCPUs (Intel Xeon)."]}}